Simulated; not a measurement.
{"subject": "A step of wet etching: the Si–H bond of SiH(SiH₃)₂–H, attacked in water by HF, with 6 further water molecules", "context": "The cluster is a free molecule that stands for one site of silicon, with no lattice to hold it. The etchant is met in dilute HF. Clusters and etchants are crossed systematically, so this needn't be a workable etch, and one step's rate isn't a film's etch rate.", "cluster_smiles": "[SiH3][SiH:1]([SiH3])[H:2]", "etchant_smiles": "[FH:3]", "numbered_atoms": "1 is the centre, 2 leaves it, and 3 or an atom like it attacks. Protons on N, O, S and halogens are free to move, so the names are of the starting forms.", "total_charge": 0, "method": {"search": "A learned potential (OrbMol-v2), with a correction for the solvent that we fitted to DFT, searched at random for the complexes, intermediates and saddles, with protons passing directly or by way of the other molecules. It kept only paths on which the named etchant breaks the named bond, though a water may bind the centre too, and which leave the cluster's other bonds whole. So an attack by another of the molecules, on another bond or on a capping group may be faster. Most of that search ran on a quicker network that we taught to copy the potential, which then refined the lowest. All structures are closed shells, so no path by way of radicals, or of the solid's own electrons and holes, was searched.", "structures_and_vibrations": "B3LYP-D4 in PySCF, in a C-PCM continuum of water with SMD's radii (but at least 2 Å for metals), then converged the lowest candidates, followed each saddle downhill to both its ends by relaxations in short steps, and gave the vibrations, by differences of its forces. Its basis is def2-SVP on H to F, and def2-TZVP on heavier atoms without the main groups' f functions, with diffuse functions on N, chalcogens and halogens. Every structure, vibration and energy here is from DFT or beyond. ", "energies": "Final energies are single points by PySCF, in the def2-TZVPD basis with density fitting, in SMD's continuum of water at 25 °C, with SMD18's radii for Br and I and at least 2 Å for each metal. Elements past Kr have def2's scalar-relativistic core potentials, and there is no other relativity, no spin–orbit coupling and no counterpoise correction. The second continuum is C-PCM, with 1.2 times the van der Waals radii (1.32 Å for H, and at least 2.4 Å for metals) and no surface tensions. The values in a vacuum are on the same structures. There most ions with two or more negative charges don't bind their last electrons, which only the basis holds in. CCSD(T) is a composite estimate of its basis limit in a vacuum, with ωB97M-V's solvation energy added: Hartree–Fock in quadruple zeta, MP2's correlation extrapolated from triple and quadruple zeta (both by PySCF), and Psi4's DLPNO-CCSD(T) less its local MP2 in triple zeta, with its normal cut-offs, but for a tight one on pairs and looser ones on triples. The bases are jun-cc-pV(n+d)Z for H, B to F and Al to Cl, cc-pwCVnZ for the d block, and aug-cc-pwCVnZ less its highest diffuse shell for the heavier p block, with core potentials from Cu on. The d block's outer cores and the heavier p block's d shells are correlated, and other cores are frozen. On 14 small reactions of ours, the local approximation was 0.014 eV (0.6% of their mean size) from canonical CCSD(T) on average, and at most 0.04 eV (3%), and bound every complex a little too weakly.", "charges_and_bond_orders": "Charges, Wiberg's bond orders (both in intrinsic atomic orbitals) and frontier levels are ωB97M-V's in SMD. Atoms are numbered by their lines in that point's own structure, and angles are in degrees.", "free_energies": "A free energy adds to each method's energy the zero-point and thermal terms of a rigid rotor and harmonic oscillator, with Grimme's free-rotor entropy for soft modes, at 1 mol/L. Each state is the lowest arrangement that was found for it, with no symmetry number or entropy of conformers, so values are for one bond. Changes of conformer and of hydrogen bonds, the moves of protons away from an intermediate's centre or within the reactants' and products' complexes, and a metal's uptake of water are all taken to be fast.", "barriers_and_rates": "The barrier is the largest rise in free energy along the path, from the separate reactants, their complex, or any intermediate that is reached before that rise's top. B3LYP-D4, with estimated thermal terms, judges which minima off the path are so reached. But where such a minimum seemed deep enough to raise the barrier, and its way in lay within about 30 kJ/mol of that top, ωB97M-V at 25 °C settles it for all methods. Every method's barrier is along the path that is lowest by ωB97M-V, which needn't be its own lowest. Rates are Eyring's, with no tunnelling or recrossing. The continuum is that of pure water at 25 °C at every temperature, which is a rough stand-in for a hot or concentrated bath, and its own entropy is counted in the energy. Bringing molecules together costs a gas's entropy here, so a barrier from the separate reactants probably grows too fast with temperature, by roughly 15 kJ/mol in 100 K, and these rates give no reliable activation energy."}, "known_errors": "These calculations missed their check against measurements, in every method. On 31 measured rates of molecules in water, ωB97M-V's barriers are 13 kJ/mol (17%) off on average, which is over a hundredfold in rate. It orders 49 of 53 clearly different pairs of molecules' rates rightly, but its differences are about as far off as the measured ones are large. Against 19 etch rates of Si, Ge and their compounds, each taken as one site's barrier, it's 27 kJ/mol (30%) off, and orders only 16 of 21 clear pairs rightly, so it doesn't predict selectivities. Its 22 activation energies are 30 kJ/mol (51%) too low on average. No molecule tested an oxidation, fluoride's attack on Si, or any bond of Si or Ge but Si–O, and nothing tested HfO₂, ZrO₂, a low-k film or any III–V compound but AlN. For Si–Si and Si–H bonds, ωB97M-V's barriers are 4 kJ/mol (5%) off on average against five etch rates of silicon, in baths with no oxidant. In our own tests, three new searches in place of the one, with an earlier and less thorough way of following them up, moved 102 barriers by 4 kJ/mol (6%) on average, 13 of them by over 10, and by at most 26. Converging and vibrating the structures again in a triple-zeta basis on every atom moved 21 smaller cases' barriers by 1.2 kJ/mol (1.4%) on average, and by at most 4. The forces leave out the grid's response. Adding it, on a finer grid, moved 34 structures' free energies by 0.3 kJ/mol on average (0.4% of a typical barrier), and by at most 3.", "separate_reactants": {"about": "The zero of every level is the cluster alone at 1 mol/L, and the etchant together with its waters at 1 mol/L, each in the continuum.", "cluster": {"centre": "Si2", "centre's_charge": 0.2, "centre's_neighbours": [{"atoms": "Si2–H7", "group": "H, which leaves", "length_ang": 1.489, "bond_order": 0.96, "charge": -0.11}, {"atoms": "Si2–Si1", "group": "SiH₃", "length_ang": 2.347, "bond_order": 1.01, "charge": 0.4, "angle_from_the_leaving_atom": 110}, {"atoms": "Si2–Si3", "group": "SiH₃", "length_ang": 2.348, "bond_order": 1.01, "charge": 0.4, "angle_from_the_leaving_atom": 110}, {"atoms": "Si2–H8", "group": "H", "length_ang": 1.489, "bond_order": 0.96, "charge": -0.11, "angle_from_the_leaving_atom": 108}], "highest_filled_eV": -9.796, "lowest_empty_eV": 1.121}, "etchant_with_its_waters": {"molecules": "HF + 6 H₂O", "highest_filled_eV": -11.589}}, "mechanism": "associative: the centre takes a new group, and the bond breaks afterwards", "lowest_path_found": [{"point": "the reactants' complex", "molecules": "Si₃H₈ + HF + 6 H₂O", "free_energy_at_25_C_kJ_per_mol": {"ωB97M-V": 29.8, "PBE0-D3(BJ)": 29.2, "r²SCAN-D4": 29.5, "LC-ωPBE-D3(BJ)": 27.9, "ωB97M-V in C-PCM": 39.1}, "energy_without_thermal_terms_by_ωB97M-V_kJ_per_mol": -24.2, "centre": "Si2", "centre's_charge": 0.19, "centre's_neighbours": [{"atoms": "Si2–H4", "group": "H, which leaves", "length_ang": 1.485, "bond_order": 0.96, "charge": -0.11}, {"atoms": "Si2–Si1", "group": "SiH₃", "length_ang": 2.348, "bond_order": 1.01, "charge": 0.4, "angle_from_the_leaving_atom": 110}, {"atoms": "Si2–Si3", "group": "SiH₃", "length_ang": 2.348, "bond_order": 1.01, "charge": 0.39, "angle_from_the_leaving_atom": 111}, {"atoms": "Si2–H15", "group": "H", "length_ang": 1.49, "bond_order": 0.96, "charge": -0.11, "angle_from_the_leaving_atom": 108}]}, {"point": "saddle 1", "what": "Between the two ends of its descents, Si2–F5 forms, H22 moves from O7 to O11 and H24 moves from F5 to O7.", "unstable_mode_per_cm": "82i", "that_mode_mostly_changes": ["Si2–F5"], "free_energy_at_25_C_kJ_per_mol": {"ωB97M-V": 77.9, "PBE0-D3(BJ)": 80.1, "r²SCAN-D4": 77.0, "LC-ωPBE-D3(BJ)": 80.5, "ωB97M-V in C-PCM": 90.7}, "energy_without_thermal_terms_by_ωB97M-V_kJ_per_mol": 20.4, "centre": "Si2", "centre's_charge": 0.31, "centre's_neighbours": [{"atoms": "Si2–H4", "group": "H, which leaves", "length_ang": 1.543, "bond_order": 0.81, "charge": -0.24}, {"atoms": "Si2–Si1", "group": "SiH₃", "length_ang": 2.337, "bond_order": 0.99, "charge": 0.41, "angle_from_the_leaving_atom": 101}, {"atoms": "Si2–Si3", "group": "SiH₃", "length_ang": 2.341, "bond_order": 1.0, "charge": 0.39, "angle_from_the_leaving_atom": 96}, {"atoms": "Si2–F5", "group": "F", "length_ang": 2.206, "bond_order": 0.15, "charge": -0.72, "hydrogen_bonds_accepted": 1, "angle_from_the_leaving_atom": 178}, {"atoms": "Si2–H15", "group": "H", "length_ang": 1.482, "bond_order": 0.94, "charge": -0.13, "angle_from_the_leaving_atom": 98}], "other_changing_bonds": [{"atoms": "O7–H22", "length_ang": 1.483, "bond_order": 0.22}, {"atoms": "O11–H22", "length_ang": 1.044, "bond_order": 0.62}], "other_imaginary_modes_counted_as_real_per_cm": ["32i"]}, {"point": "intermediate 1", "what": "an adduct", "molecules": "Si₃H₈F⁻ + H₃O⁺ + 5 H₂O", "free_energy_at_25_C_kJ_per_mol": {"ωB97M-V": 71.8, "PBE0-D3(BJ)": 72.2, "r²SCAN-D4": 69.4, "LC-ωPBE-D3(BJ)": 75.9, "ωB97M-V in C-PCM": 84.4}, "energy_without_thermal_terms_by_ωB97M-V_kJ_per_mol": 10.9, "centre": "Si2", "centre's_charge": 0.43, "centre's_neighbours": [{"atoms": "Si2–H4", "group": "H, which leaves", "length_ang": 1.595, "bond_order": 0.7, "charge": -0.29}, {"atoms": "Si2–Si1", "group": "SiH₃", "length_ang": 2.342, "bond_order": 0.97, "charge": 0.37, "angle_from_the_leaving_atom": 88}, {"atoms": "Si2–Si3", "group": "SiH₃", "length_ang": 2.345, "bond_order": 0.97, "charge": 0.35, "angle_from_the_leaving_atom": 88}, {"atoms": "Si2–F5", "group": "F", "length_ang": 1.89, "bond_order": 0.28, "charge": -0.67, "hydrogen_bonds_accepted": 1, "angle_from_the_leaving_atom": 179}, {"atoms": "Si2–H15", "group": "H", "length_ang": 1.488, "bond_order": 0.91, "charge": -0.16, "angle_from_the_leaving_atom": 92}]}, {"point": "saddle 2", "what": "Between the two ends of its descents, Si2–H4 breaks and H27 moves from O9 to H4.", "unstable_mode_per_cm": "1020i", "that_mode_mostly_changes": ["H4–H27", "O9–H27"], "free_energy_at_25_C_kJ_per_mol": {"ωB97M-V": 83.9, "PBE0-D3(BJ)": 80.2, "r²SCAN-D4": 72.2, "LC-ωPBE-D3(BJ)": 87.0, "ωB97M-V in C-PCM": 92.2}, "energy_without_thermal_terms_by_ωB97M-V_kJ_per_mol": 31.7, "centre": "Si2", "centre's_charge": 0.57, "centre's_neighbours": [{"atoms": "Si2–H4", "group": "H, which leaves", "length_ang": 1.844, "bond_order": 0.35, "charge": -0.28}, {"atoms": "Si2–Si1", "group": "SiH₃", "length_ang": 2.338, "bond_order": 0.97, "charge": 0.38, "angle_from_the_leaving_atom": 79}, {"atoms": "Si2–Si3", "group": "SiH₃", "length_ang": 2.34, "bond_order": 0.97, "charge": 0.37, "angle_from_the_leaving_atom": 80}, {"atoms": "Si2–F5", "group": "F", "length_ang": 1.748, "bond_order": 0.42, "charge": -0.63, "hydrogen_bonds_accepted": 1, "angle_from_the_leaving_atom": 179}, {"atoms": "Si2–H15", "group": "H", "length_ang": 1.48, "bond_order": 0.92, "charge": -0.15, "angle_from_the_leaving_atom": 86}], "other_changing_bonds": [{"atoms": "H4–H27", "length_ang": 1.046, "bond_order": 0.36}, {"atoms": "O9–H27", "length_ang": 1.196, "bond_order": 0.45}]}, {"point": "the products' complex", "molecules": "Si₃H₇F + H₂ + 6 H₂O", "free_energy_at_25_C_kJ_per_mol": {"ωB97M-V": -29.7, "PBE0-D3(BJ)": -8.4, "r²SCAN-D4": -18.9, "LC-ωPBE-D3(BJ)": -18.7, "ωB97M-V in C-PCM": -29.1}, "energy_without_thermal_terms_by_ωB97M-V_kJ_per_mol": -67.0, "centre": "Si2", "centre's_charge": 0.72, "centre's_neighbours": [{"atoms": "Si2–H4", "group": "H₂, which leaves", "length_ang": 3.528, "bond_order": 0, "charge": 0.01}, {"atoms": "Si2–Si1", "group": "SiH₃", "length_ang": 2.347, "bond_order": 0.97, "charge": 0.36}, {"atoms": "Si2–Si3", "group": "SiH₃", "length_ang": 2.348, "bond_order": 0.97, "charge": 0.37}, {"atoms": "Si2–F5", "group": "F", "length_ang": 1.677, "bond_order": 0.54, "charge": -0.63, "hydrogen_bonds_accepted": 0}, {"atoms": "Si2–H15", "group": "H", "length_ang": 1.481, "bond_order": 0.92, "charge": -0.15}]}], "barrier": {"at_25_C_kJ_per_mol": {"ωB97M-V": 83.9, "PBE0-D3(BJ)": 80.2, "r²SCAN-D4": 77.0, "LC-ωPBE-D3(BJ)": 87.0, "ωB97M-V in C-PCM": 92.2}, "range_over_the_methods_kJ_per_mol": 15.2, "that_range_as_percent_of_ωB97M-V's_barrier": 18, "by_ωB97M-V_it_runs": "from the separate reactants to saddle 2", "its_parts_by_ωB97M-V_kJ_per_mol": {"energy_in_a_vacuum": 29.0, "the_continuum": 2.7, "zero_point_energy": 1.3, "thermal_enthalpy": 1.1, "minus_T_times_entropy": 49.7}, "the_same_rise_by_the_structures'_B3LYP-D4_kJ_per_mol": 100.2}, "rates": [{"celsius": 25, "barrier_by_ωB97M-V_kJ_per_mol": 83.9, "log10_of_the_rate_per_second_with_1_mol_per_L_of_etchant": {"ωB97M-V": -1.9, "PBE0-D3(BJ)": -1.3, "r²SCAN-D4": -0.7, "LC-ωPBE-D3(BJ)": -2.4, "ωB97M-V in C-PCM": -3.4}, "log10_of_the_dilute_rate_constant_from_the_separate_reactants_by_ωB97M-V_L_per_mol_s": -1.9}, {"celsius": 80, "barrier_by_ωB97M-V_kJ_per_mol": 93.4, "log10_of_the_rate_per_second_with_1_mol_per_L_of_etchant": {"ωB97M-V": -1.0, "PBE0-D3(BJ)": -0.4, "r²SCAN-D4": 0.0, "LC-ωPBE-D3(BJ)": -1.4, "ωB97M-V in C-PCM": -2.2}}], "net_reaction": {"about": "That bond's reaction with the neutral reagent, between separate molecules in the continuum with no explicit water, each at 1 mol/L but for water, which is pure. Against eight measured equilibria, ωB97M-V's net reactions are 28 kJ/mol (109%) too favourable for the four in which HF replaces a borate's OH, and 6 (47%) off on average for the rest. Against the NBS tables (Wagman et al., J. Phys. Chem. Ref. Data 11, Suppl. 2, 1982), ωB97M-V in SMD hydrates a lone HF 14 kJ/mol (43%) too weakly, and a water 4 kJ/mol (16%) too strongly, which by itself makes the side with HF too high.", "smiles": "F + [SiH3][SiH2][SiH3] >> F[SiH]([SiH3])[SiH3] + [H][H]", "free_energy_at_25_C_kJ_per_mol": {"ωB97M-V": -73.3, "PBE0-D3(BJ)": -63.7, "r²SCAN-D4": -78.0, "LC-ωPBE-D3(BJ)": -67.9, "CCSD(T)": -70.8, "ωB97M-V in C-PCM": -77.9}, "energy_without_thermal_terms_by_ωB97M-V_kJ_per_mol": -69.1}, "other_saddles_or_held_points": {"about": "These are the structures' own B3LYP-D4 energies, with no thermal terms, above the reactants' complex. None is on the paths above.", "list": [{"between": ["the reactants' complex", "the products' complex"], "is_a_saddle": true, "energy_kJ_per_mol": 78.6, "changing_bonds_ang": ["Si–H 1.79", "Si–F 1.79", "H–H 1.02", "O–H 1.23"]}]}, "starts_in_the_search": 9694, "series": ["Si–H, with H or SiH₃ on the centre, in which what changes is the number of SiH₃ groups on the centre", "MH–H with two M′H₃ groups, in which what changes is the elements M and M′", "SiH(SiH₃)₂–H with each etchant"], "structures_ang": {"the separate cluster": ["Si 0.111 -1.782 0.814", "Si -0.860 0.305 0.353", "Si 0.521 1.559 -1.073", "H 0.327 -2.533 -0.451", "H 1.427 -1.596 1.481", "H -0.759 -2.597 1.703", "H -2.189 0.105 -0.289", "H -1.071 1.049 1.626", "H -0.070 2.893 -1.359", "H 0.709 0.839 -2.360", "H 1.854 1.757 -0.445"], "the reactants' complex": ["Si -2.788 2.422 -0.792", "Si -1.520 1.580 0.997", "Si -2.529 -0.362 1.847", "H -0.134 1.296 0.545", "F 3.075 1.003 1.084", "O 0.864 1.135 -2.396", "O 1.498 -0.694 2.457", "O 3.078 0.272 -1.162", "O 0.421 -2.143 0.446", "O 2.704 -2.382 -1.049", "O -0.715 -0.985 -1.770", "H -2.956 1.376 -1.835", "H -2.133 3.604 -1.413", "H -4.136 2.828 -0.314", "H -1.451 2.605 2.076", "H -2.762 -1.349 0.761", "H -1.697 -0.998 2.902", "H -3.846 -0.008 2.442", "H -0.388 -1.380 -0.926", "H 0.214 0.424 -2.155", "H 0.539 1.939 -1.964", "H 2.059 -0.022 2.006", "H 0.872 -0.186 2.995", "H 2.267 0.628 -1.628", "H 2.970 -0.721 -1.163", "H -0.013 -2.922 0.826", "H 3.071 0.671 0.047", "H 1.860 -2.414 -0.534", "H 2.492 -2.769 -1.912", "H 0.747 -1.608 1.218", "H -1.663 -0.840 -1.637"], "saddle 1": ["Si 0.841 2.512 -2.750", "Si -0.176 1.061 -1.227", "Si -2.131 -0.026 -1.918", "H -0.881 2.069 -0.296", "F 0.913 -0.353 -2.523", "O 2.524 -0.961 1.762", "O 0.695 -2.643 -1.525", "O 1.327 0.851 3.364", "O -1.161 1.223 2.218", "O -1.569 -1.471 1.892", "O 0.617 -2.499 0.995", "H 2.325 2.414 -2.687", "H 0.429 2.202 -4.147", "H 0.493 3.944 -2.510", "H 0.666 0.399 -0.203", "H -1.960 -0.994 -3.034", "H -2.762 -0.766 -0.786", "H -3.127 0.992 -2.362", "H 1.787 1.702 3.425", "H 2.117 -0.254 2.335", "H 2.882 -0.491 0.993", "H 0.616 -2.543 -0.048", "H -0.107 -3.043 -1.895", "H 0.778 -1.723 -1.955", "H 0.443 1.062 2.979", "H -1.473 -0.493 2.006", "H -1.103 1.639 1.332", "H -1.836 1.727 2.699", "H -2.295 -1.581 1.258", "H -0.259 -2.079 1.318", "H 1.385 -1.882 1.290"], "intermediate 1": ["Si 0.763 2.683 -2.622", "Si -0.043 0.884 -1.357", "Si -2.157 0.015 -1.879", "H -0.768 1.950 -0.418", "F 0.830 -0.389 -2.447", "O 2.532 -1.103 1.770", "O 0.633 -2.811 -1.484", "O 1.415 0.874 3.222", "O -1.040 1.258 2.037", "O -1.563 -1.421 1.897", "O 0.569 -2.582 1.065", "H 1.650 3.550 -1.790", "H 1.532 2.345 -3.855", "H -0.380 3.543 -3.046", "H 0.752 0.345 -0.220", "H -2.193 -1.094 -2.875", "H -2.849 -0.491 -0.657", "H -3.019 1.109 -2.417", "H 1.913 1.706 3.211", "H 2.156 -0.337 2.286", "H 2.934 -0.705 0.982", "H 0.563 -2.663 0.038", "H -0.180 -3.200 -1.842", "H 0.704 -1.909 -1.900", "H 0.541 1.091 2.816", "H -1.423 -0.441 1.953", "H -0.955 1.589 1.108", "H -1.701 1.830 2.458", "H -2.290 -1.535 1.265", "H -0.293 -2.109 1.367", "H 1.365 -1.982 1.334"], "saddle 2": ["Si -1.885 2.440 -1.992", "Si -0.156 1.142 -1.101", "Si 1.728 2.254 -0.270", "H -0.880 1.863 0.435", "F 0.527 0.480 -2.567", "O 1.130 -0.651 2.593", "O 2.450 -1.360 -1.879", "O 1.456 -2.332 0.463", "O -1.171 0.577 2.248", "O -2.793 -1.340 1.475", "O -1.176 -3.113 0.200", "H -1.727 3.852 -1.548", "H -1.944 2.442 -3.482", "H -3.203 1.957 -1.495", "H -0.510 -0.173 -0.522", "H 1.411 3.698 -0.094", "H 2.122 1.718 1.062", "H 2.922 2.161 -1.157", "H 1.841 -1.961 -0.375", "H 1.295 -1.232 1.808", "H 1.839 0.010 2.569", "H -1.368 -3.178 -0.748", "H 3.271 -0.857 -1.762", "H 1.807 -0.710 -2.233", "H 2.016 -3.090 0.689", "H -0.284 0.113 2.396", "H -1.014 1.256 1.276", "H -1.817 -0.148 1.963", "H -3.429 -1.001 0.826", "H -2.225 -1.983 0.972", "H -0.230 -2.832 0.251"], "the products' complex": ["Si 0.918 -1.171 -2.663", "Si 1.126 1.118 -2.188", "Si -0.861 2.276 -1.719", "H -1.204 0.639 -4.793", "F 1.655 1.786 -3.632", "O -0.096 1.800 2.231", "O 2.357 -1.279 1.274", "O 0.851 -2.077 3.414", "O 0.438 0.191 0.063", "O -1.340 -0.428 3.172", "O -1.785 -1.323 0.599", "H -0.464 -1.638 -2.382", "H 1.215 -1.453 -4.095", "H 1.858 -1.972 -1.835", "H 2.256 1.454 -1.291", "H -1.256 3.146 -2.861", "H -1.971 1.322 -1.463", "H -0.705 3.141 -0.519", "H 0.055 -1.492 3.413", "H 0.131 1.321 1.395", "H -0.654 2.541 1.950", "H -2.594 -0.951 0.215", "H 2.565 -2.067 0.750", "H 1.858 -1.614 2.062", "H 1.286 -1.911 4.264", "H 1.168 -0.351 0.465", "H -1.684 0.239 -4.358", "H -0.372 -0.370 0.153", "H -0.975 0.466 2.945", "H -1.977 -0.292 3.889", "H -1.798 -1.048 1.545"]}, "run_times": ["search by a learned potential (OrbMol-v2) plus a model of solvation (31 atoms): 846 s on 32 vCPUs (AMD EPYC).", "convergence of saddles, with the descents to their ends, by B3LYP-D4 in C-PCM water, in PySCF, 3 runs (31 atoms): 861 to 3,513 s each on 8 vCPUs (AMD EPYC, Intel Xeon).", "relaxation of the lowest candidates by B3LYP-D4 in C-PCM water, in PySCF, 3 runs (31 atoms): 521 to 740 s each on 8 vCPUs (AMD EPYC, Intel Xeon).", "vibrations by B3LYP-D4 in C-PCM water, in PySCF, 5 runs (31 atoms): 554 to 754 s each on 32 vCPUs (AMD EPYC).", "def2-TZVPD single points in PySCF, in four functionals in SMD water, and in ωB97M-V also in C-PCM and a vacuum, 11 runs (2 to 31 atoms): 5 to 1,131 s each on 4 vCPUs (AMD EPYC, Intel Xeon).", "search by a learned potential (OrbMol-v2) plus a model of solvation, 3 runs (11 to 20 atoms): 21 to 680 s each on 16 vCPUs (AMD EPYC, Intel Xeon).", "relaxation of the lowest candidates by B3LYP-D4 in C-PCM water, in PySCF, 5 runs (2 to 20 atoms): 12 to 271 s each on 4 vCPUs (AMD EPYC, Intel Xeon).", "vibrations by B3LYP-D4 in C-PCM water, in PySCF, 4 runs (2 to 11 atoms): 4 to 182 s each on 4 vCPUs (AMD EPYC).", "vibrations by B3LYP-D4 in C-PCM water, in PySCF (20 atoms): 299 s on 16 vCPUs (Intel Xeon).", "search by a learned potential (OrbMol-v2) plus a model of solvation, 2 runs (2 atoms): 11 to 13 s each on 4 vCPUs (AMD EPYC)."]}